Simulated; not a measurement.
{"formula": "Ti12Al3Sn", "space_group": "Pmmm", "property": "relaxed structure and formation energy", "method": {"name": "r²SCAN", "program": "dft", "known_error": "On alloys and other crystals with few anions or none in our tests, it missed measured formation enthalpies by 0.05 eV per atom and volumes by 1.5% on average. Its competing phases and elements may have used any of our builds. Put on one zero, their energies agreed within 0.13 meV per atom in nine of ten, but about one magnetic run in fifty ended in another state."}, "notes": ["A learned potential took the relaxation's first steps, and DFT finished it. No distortion of lower symmetry was looked for, except any that an order of spins or orbitals brings, so the crystal may be unstable against one.", "The values with spin–orbit coupling rest on a further run, with no atom moved and the spins started along c. All the others leave it out.", "The hull is built from a list of measured and predicted phases of these elements, in the same method. Most of those were relaxed by a learned potential and then loosely by DFT, which in a few left the potential's cell as it was.", "In our tests the cohesive energies of 22 transition metals missed by 0.4 eV per atom on average, and a compound carries its elements' errors in proportion.", "The states at the Fermi level are averaged over about 0.1 eV.", "A label such as Ti1 counts that element's sites, in the structure's order.", "The formation energy is relative to ω-Ti (lower in r²SCAN than its usual form), fcc Al and grey Sn.", "Our list of phases has no other structure of this formula, so none was compared.", "r²SCAN puts grey tin, the reference for Sn, about 0.1 eV per atom too far below white tin, the metal (against the real difference in Mehl et al., arXiv:2010.07168). So a metal's formation energy can be about 0.1 eV too high for each Sn atom, as our fit to measured intermetallics also finds, with a wide scatter. That changes its energy above the hull only where elemental Sn is a competing phase.", "r²SCAN can give a metal moments that are too large, or that the real one lacks, and can choose the wrong order."], "caution": "Some of these results are doubtful; see the notes after them.", "structure": {"cell": {"a": 5.187, "b": 5.19, "c": 10.336}, "sites": [["Ti", "2i", 0.2517, 0, 0], ["Ti", "2j", 0.2462, 0, 0.5], ["Ti", "2r", 0, 0.5, 0.1244], ["Ti", "2r", 0, 0.5, 0.3721], ["Ti", "4v", 0.5, 0.2478, 0.2442], ["Al", "1f", 0.5, 0.5, 0], ["Al", "2q", 0, 0, 0.2507], ["Sn", "1h", 0.5, 0.5, 0.5]], "relaxed_in": "r²SCAN", "before_relaxation": {"source": "a calculated one from the Alexandria database", "space_group": "Pmmm", "cell": {"a": 5.14, "b": 5.141, "c": 10.293}, "sites": [["Ti", "2i", 0.2508, 0, 0], ["Ti", "2j", 0.2439, 0, 0.5], ["Ti", "2r", 0, 0.5, 0.1231], ["Ti", "2r", 0, 0.5, 0.3705], ["Ti", "4v", 0.5, 0.2478, 0.2454], ["Al", "1f", 0.5, 0.5, 0], ["Al", "2q", 0, 0, 0.2507], ["Sn", "1h", 0.5, 0.5, 0.5]]}}, "values": {"formation_energy_eV_per_atom": -0.253, "energy_above_hull_meV_per_atom": 55, "cohesive_energy_eV_per_atom": 4.64, "band_gap_eV": 0.0, "states_at_fermi_level_per_eV_per_atom": 1.08, "unenhanced_sommerfeld_coefficient_mJ_per_K2_per_mol_of_atoms": 2.54, "density_g_per_cm3": 4.62, "volume_Å3_per_atom": 17.39, "magnetic_order": "ferromagnetic", "kind_of_order_is_decided_in_this_method": false, "net_moment_μB_per_formula_unit": 13.38, "formation_energy_with_spin_orbit_eV_per_atom": -0.253, "band_gap_with_spin_orbit_eV": 0.0, "states_at_fermi_level_with_spin_orbit_per_eV_per_atom": 1.02, "dimensions_of_bonding": 3, "is_polar": false, "nearest_neighbours_Å": {"Ti–Ti": 2.55, "Ti–Al": 2.84, "Ti–Sn": 2.91}, "neighbours": {"Ti1 and Ti3": "10 Ti (2 at 2.56 to 2.61 and 8 at 3.11 to 3.18 Å) and 4 Al at 2.89 to 2.90 Å", "Ti2 and Ti4": "10 Ti (2 at 2.55 to 2.64 and 8 at 3.18 to 3.22 Å), 2 Al at 2.88 Å and 2 Sn at 2.91 Å", "Ti5": "10 Ti (2 at 2.57 to 2.62 and 8 at 3.11 to 3.22 Å), 3 Al (1 at 2.84 and 2 at 2.90 Å) and 1 Sn at 2.95 Å", "Al1 and Al2": "12 Ti at 2.84 to 2.90 Å [icosahedron]", "Sn": "12 Ti (8 at 2.91 and 4 at 2.95 Å) [icosahedron]"}, "lowest_mixture_of_other_formulas": [{"formula": "Ti3Al", "space_group": "P6_3/mmc", "share_of_atoms": 0.75, "formation_energy_eV_per_atom": -0.296, "structure_is_from": "the Materials Project"}, {"formula": "Ti3Sn", "space_group": "Pm-3n", "share_of_atoms": 0.25, "formation_energy_eV_per_atom": -0.344, "structure_is_by_analogy": true}], "energy_above_that_mixture_meV_per_atom": 55}, "notes_on_the_results": {"notes": ["The magnetic order is undecided, since the lowest states are too close to rank with confidence."]}, "run_times": {"relaxation_and_ground_state": ["The learned potential PET-MAD, first guess at the structure, which DFT may not use (16 atoms): 12 s on 4 vCPUs (AMD EPYC).", "r²SCAN single point, 2 runs (16 atoms): 30 s (180 k-points, light settings) and 34 s (48 k-points, spin-polarised) on 4 vCPUs (Intel Xeon).", "r²SCAN single point, 56 runs (spin-polarised): from 9 s (16 atoms, 160 k-points, light settings) to 2.1 min (32 atoms, 96 k-points, light settings) on 16 vCPUs, summing to 38 min.", "r²SCAN relaxation, 11 runs (spin-polarised): from 23 s (16 atoms, 144 k-points, 6 steps) to 4.8 min (32 atoms, 72 k-points, 11 steps) on 16 vCPUs, summing to 18 min.", "r²SCAN single point, 4 runs (16 atoms, 180 k-points, spin-polarised, light settings): 71 s to 11 min each on 16 vCPUs, summing to 24 min.", "r²SCAN single point with band energies, 2 runs (16 atoms, 300 k-points, bands at 170 k-points, spin-polarised): 74 s to 1.7 min each on 16 vCPUs (Intel Xeon).", "r²SCAN single point with density of states, 2 runs (16 atoms, 64 k-points, 512-point k-mesh for the density of states, spin-polarised): 32 to 45 s each on 16 vCPUs.", "r²SCAN+SOC single point with density of states (16 atoms, 64 k-points, 512-point k-mesh for the density of states): 52 s on 16 vCPUs (AMD EPYC).", "Together these used 23 vCPU-hours."]}}